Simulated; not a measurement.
{"formula": "BeS", "space_group": "F-43m", "property": "point defect", "of": {"defect": "Mg on Be's site"}, "method": {"name": "HSE06 supercell at one k-point, with the atoms held where r²SCAN left them after a search in PBEsol, and corrected for its size", "program": "VASP 6.6.1, with our DFT code for the band gap and the permittivities, and pydefect 0.10.1 for the correction", "known_error": "This sort of defect wasn't checked systematically, but donors' levels deeper than 0.1 eV were 0.3 eV from measured ones on average, and anion vacancies' 0.5 eV."}, "notes": ["VASP then ran HSE06 on one of the defect's structures and on the perfect cell, with the atoms held. Those are the states that were stable in r²SCAN or might become so, and the hybrid hasn't tested any other charge. The valence-band top is the perfect cell's highest level, moved by r²SCAN's step from its k-point to the true top, and the gap of 4.1 eV is HSE06's by our DFT code.", "An electron that might trap itself beside it wasn't sought. Only the nearest neighbours are listed, so longer bonds may be left out.", "The remaining notes are on the crystal's structure and ground state.", "The gap in r²SCAN is typically 20 to 30% too narrow, by our tests."], "caution": "Some of these results are doubtful; see the notes after them.", "structure": {"cell": {"a": 4.869}, "sites": [["Be", "4a", 0, 0, 0], ["S", "4c", 0.25, 0.25, 0.25]], "relaxed_in": "r²SCAN", "starting_structure": "a measured one from the Crystallography Open Database"}, "values": {"host_band_gap_eV": 4.09, "stable_charges": [0], "transition_levels": []}, "ground_state": {"method": "r²SCAN", "program": "our DFT code", "energy_above_hull_meV_per_atom": 0, "magnetic_order": "none"}, "notes_on_the_results": {"notes": ["Charges from +2 to −2 were calculated, in a supercell of 54 atoms whose images lie 10.3 Å apart. There, at one mean-value k-point, away from Γ, VASP relaxed 14 defect structures with PBEsol, and then, with r²SCAN, the best at each charge that the defect held. A relaxation stops, often at its first step in the second functional, once it is predicted to gain under 4 meV more in the first or 8 meV in the second, and that gain is counted. One that runs out of steps may have up to 50 meV left. The size correction (after Kumagai and Oba) uses a static permittivity of 7.1.", "The defect is neutral at every Fermi level, with no level found in the gap. No positive state was found to be stable in the gap. No negative state was found to be stable in the gap.", "Counting from the valence-band top, the study from r²SCAN's energies, in the same gap, has no level in the gap.", "At a charge of 0, it has 4 S at 2.30 Å, where Be had 4 S at 2.11 Å.", "HSE06 often makes so wide a gap too narrow, by a few tenths of an eV or, in the widest, by over 2 eV, so levels may lie further from one edge or both than is given, and one just inside the true gap may be missed."]}, "run_times": {"this_property": ["Our DFT code, r²SCAN single point (2 atoms, 7×7×7 k-mesh): 1 s on 4 vCPUs (Intel Xeon).", "Our DFT code, HSE06 single point with band energies (2 atoms, 6×6×6 k-mesh, bands at 2 k-points): 3 s on 16 vCPUs (AMD EPYC).", "Our DFT code, r²SCAN single point with band energies (2 atoms, 9×9×9 k-mesh, bands at 4 k-points): 2 s on 4 vCPUs (AMD EPYC).", "Our DFT code, r²SCAN DFPT Γ-point phonons, permittivity and Born charges with their ground state (2 atoms, 7×7×7 k-mesh, 8×8×8 k-mesh for the field's response in a reduced basis): 19 s on 4 vCPUs (AMD EPYC).", "pydefect, finite-size charge corrections, 16 runs: 2 to 3 s each on 4 vCPUs, summing to 40 s.", "Its runs, timed or not, include those on the perfect crystal, and the semilocal search for the defect's structures."]}}